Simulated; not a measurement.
{"formula": "Rb2SrNpS4", "space_group": "P2/m", "property": "relaxed structure and formation energy", "method": {"name": "r²SCAN+rVV10", "program": "dft", "known_error": "On compounds of Pa to Cm in our tests, with or without rVV10, it missed over 50 measured formation enthalpies by 0.07 to 0.08 eV per atom and 147 volumes by 2.2% on average."}, "notes": ["A learned potential took the relaxation's first steps, and DFT finished it. No distortion of lower symmetry was looked for, except any that an order of spins or orbitals brings, so the crystal may be unstable against one.", "The values with spin–orbit coupling rest on a further run, with no atom moved and the spins started along c. All the others leave it out. With Pa to Cm we haven't tested the coupling's effect on the formation energy against measurement, and it can differ much between functionals and between programs.", "The hull is built from a list of measured and predicted phases of these elements, in the same method. Most of those were relaxed by a learned potential and then loosely by DFT, which in a few left the potential's cell as it was.", "In our tests the cohesive energies of Th to Cm missed by up to 1 eV per atom.", "A label such as Rb1 counts that element's sites, in the structure's order.", "The formation energy is relative to bcc Rb, fcc Sr (ferromagnetic in r²SCAN+rVV10, unlike the real metal; the moments lower that metal by about 8 meV per Sr atom), α-Np and orthorhombic S₈.", "Our list of phases has no other structure of this formula, so none was compared.", "A partly filled 5f shell has several states in r²SCAN, and a calculation can end in one that is up to 0.1 eV per atom above the lowest, with another gap and another ranking of the magnetic orders.", "The moments on neptunium are the spins alone, without the orbital moment, which opposes the spin and is usually as large or larger. The real moments on neptunium, and their order, may be quite different, or they may vanish.", "Neptunium has no stable isotope, so this crystal is radioactive.", "r²SCAN+rVV10 can choose the wrong magnetic order, or give one to a crystal that really has none."], "caution": "Some of these results are doubtful; see the notes after them.", "structure": {"cell": {"a": 7.357, "b": 4.189, "c": 7.921, "beta": 107.44}, "sites": [["Rb", "1a", 0, 0, 0], ["Rb", "1e", 0.5, 0.5, 0], ["Sr", "1f", 0, 0.5, 0.5], ["Np", "1g", 0.5, 0, 0.5], ["S", "2m", 0.2615, 0, 0.6975], ["S", "2n", 0.2877, 0.5, 0.3062]], "relaxed_in": "r²SCAN+rVV10", "before_relaxation": {"source": "a calculated one from the Alexandria database", "space_group": "P2/m", "cell": {"a": 7.388, "b": 4.223, "c": 8.03, "beta": 107.54}, "sites": [["Rb", "1a", 0, 0, 0], ["Rb", "1e", 0.5, 0.5, 0], ["Sr", "1f", 0, 0.5, 0.5], ["Np", "1g", 0.5, 0, 0.5], ["S", "2m", 0.263, 0, 0.6955], ["S", "2n", 0.2923, 0.5, 0.3098]]}}, "values": {"formation_energy_eV_per_atom": -1.906, "energy_above_hull_meV_per_atom": 14, "cohesive_energy_eV_per_atom": 4.51, "band_gap_eV": 0.94, "gap_is_direct": false, "least_direct_gap_eV": 1.06, "density_g_per_cm3": 4.45, "volume_Å3_per_atom": 29.11, "magnetic_order": "ferromagnetic", "kind_of_order_is_decided_in_this_method": false, "net_moment_μB_per_formula_unit": 3.0, "formation_energy_with_spin_orbit_eV_per_atom": -1.918, "band_gap_with_spin_orbit_eV": 0.99, "dimensions_of_bonding": 3, "is_polar": false, "nearest_neighbours_Å": {"Np–S": 2.68, "Sr–S": 2.95, "Rb–S": 3.26}, "neighbours": {"Rb1": "6 S (4 at 3.42 and 2 at 3.49 Å) [RbS₆ octahedron, angles 76 to 104°]", "Rb2": "6 S (2 at 3.26 and 4 at 3.27 Å) [RbS₆ octahedron, angles 74 to 106°]", "Sr": "6 S (4 at 2.95 and 2 at 2.96 Å) [SrS₆ octahedron, angles 80 to 100°]", "Np": "6 S (2 at 2.68 and 4 at 2.78 Å) [NpS₆ octahedron, angles 82 to 98°]", "S1": "1 Np at 2.68 Å, 2 Sr at 2.95 Å and 3 Rb (2 at 3.27 and 1 at 3.49 Å)", "S2": "2 Np at 2.78 Å, 1 Sr at 2.96 Å and 3 Rb (1 at 3.26 and 2 at 3.42 Å)"}, "lowest_mixture_of_other_formulas": [{"formula": "Rb2NpS3", "space_group": "C2/m", "share_of_atoms": 0.75, "formation_energy_eV_per_atom": -1.73, "structure_is_from": "Alexandria"}, {"formula": "SrS", "space_group": "Fm-3m", "share_of_atoms": 0.25, "formation_energy_eV_per_atom": -2.489, "structure_is_from": "the Materials Project"}], "energy_above_that_mixture_meV_per_atom": 14}, "notes_on_the_results": {"notes": ["Through its 6 S, Sr shares edges with 2 Sr and 4 Np. Through its 6 S, Np shares edges with 4 Sr and 2 Np. That count leaves out Rb.", "The magnetic order is undecided, since the lowest states are too close to rank with confidence.", "The band gap is indirect, from Γ to the zone-boundary point k = (0, 0.5, 0). Both edges of the gap belong to the majority spin. The least direct gap within one spin lies at the zone-boundary point k = (0.5, 0.5, 0). r²SCAN puts the filled 5f levels of neptunium too high and the empty ones too low, so the real gap may be much wider than r²SCAN's. Here k is in the reciprocal axes of the conventional cell."]}, "run_times": {"relaxation_and_ground_state": ["The learned potential PET-OMat, first guess at the structure, which DFT may not use (8 atoms): 11 s on 4 vCPUs (AMD EPYC).", "r²SCAN+rVV10 single point, 9 runs (8 atoms): from 26 s (80 k-points, light settings) to 2.7 min (96 k-points, spin-polarised, light settings) on 4 vCPUs (Intel Xeon), summing to 15 min.", "r²SCAN+rVV10 single point, 15 runs (spin-polarised): from 26 s (16 atoms, 40 k-points, light settings) to 1.9 min (32 atoms, 40 k-points) on 16 vCPUs (Intel Xeon), summing to 14 min.", "r²SCAN+rVV10 relaxation (8 atoms, 80 k-points, spin-polarised, 5 steps): 96 s on 16 vCPUs (Intel Xeon).", "r²SCAN+rVV10 single point with band energies, 2 runs (8 atoms, 160 k-points, spin-polarised): 47 s (bands at 182 k-points) and 51 s (bands at 45 k-points) on 16 vCPUs (Intel Xeon).", "r²SCAN+rVV10 single point with band energies (8 atoms, 54 k-points, bands at 18 k-points, spin-polarised): 2.0 min on 4 vCPUs (Intel Xeon).", "r²SCAN+rVV10+SOC single point with band energies (8 atoms, 54 k-points, bands at 18 k-points): 75 s on 16 vCPUs (Intel Xeon).", "Together these used 6.1 vCPU-hours."]}}